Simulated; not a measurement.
{"formula": "CuMoTeO6", "space_group": "P-42_1m", "property": "effective masses", "method": {"name": "r²SCAN+rVV10 without spin–orbit coupling or phonons, as the bare bands' conductivity masses, averaged over each edge's carriers at 300 K", "program": "The DFT code and BoltzTraP2 26.3.1"}, "notes": ["A carrier's mass is the harmonic mean over directions.", "The distance to the next band is the least at one k-point, among the states within 0.1 eV of the edge.", "A density-of-states mass is that of one band with both spins which would hold as many carriers.", "Spin–orbit coupling on its heavy atoms can change the masses markedly.", "The moments are held in their order, which a real crystal may have lost at 300 K. Another order, even of nearly the same energy, can halve or double a heavy mass.", "Values are capped at 50 mₑ. A heavier mass is only rough, and the interpolation's noise can make it far too light.", "The remaining notes are on the crystal's structure and ground state.", "r²SCAN binds monovalent Cu in oxides too weakly against divalent Cu and the metal, by about 0.1 eV for each Cu atom in our test against measurement. So it makes Cu₂O unstable against CuO and Cu, though the real one is stable.", "Without a U, the gap in r²SCAN+rVV10 of a compound with moments on an open d shell can be several times too narrow.", "r²SCAN+rVV10 can choose the wrong magnetic order, or give one to a crystal that really has none."], "caution": "Some of these results are doubtful; see the notes after them.", "values": {"electron_mass_mₑ": 4.2, "electron_masses_by_direction_mₑ": {"in the ab plane": 3.1, "along c": 15}, "electron_density_of_states_mass_mₑ": 3.8, "effective_density_of_conduction_states_at_300_K_per_cm3": 1.9e+20, "conduction_bottom_at": "M", "distance_to_the_next_conduction_band_of_its_spin_eV": 0.0, "distance_to_the_conduction_bottom_of_the_other_spin_eV": 2.08, "hole_mass_mₑ": 3.3, "hole_masses_by_direction_mₑ": {"in the ab plane": 2.2, "along c": "over 50"}, "hole_density_of_states_mass_mₑ": 5.5, "effective_density_of_valence_states_at_300_K_per_cm3": 3.2e+20, "valence_top_at": "Z", "distance_to_the_next_valence_band_of_its_spin_eV": 0.0, "distance_to_the_valence_top_of_the_other_spin_eV": 0.38}, "structure": {"cell": {"a": 5.132, "c": 8.762}, "sites": [["Cu", "2a", 0, 0, 0], ["Mo", "2c", 0, 0.5, 0.3166], ["Te", "2c", 0, 0.5, 0.7584], ["O", "4e", 0.191, 0.691, 0.4317], ["O", "4e", 0.2827, 0.7827, 0.792], ["O", "4e", 0.3032, 0.8032, 0.0948]], "relaxed_in": "r²SCAN+rVV10", "starting_structure": "a calculated one from the Open Quantum Materials Database"}, "ground_state": {"method": "r²SCAN+rVV10", "program": "dft", "energy_above_hull_meV_per_atom": 64, "magnetic_order": "ferromagnetic", "kind_of_order_is_decided_in_this_method": false}, "notes_on_the_results": {"notes": ["Two bands of one spin meet at the conduction bottom, to within 5 meV.", "Holes, whose edge lies at Z: 2.21 mₑ in the ab plane and 91 along c, with a harmonic mean of 3.28. Their density-of-states mass, that of one band with both spins which would hold as many carriers as all their valleys do, is 5.46 mₑ. Two bands of one spin meet at the edge, to within 5 meV. The other spin's edge lies about 0.38 eV lower.", "HSE06 puts the valence top at A, so the holes' masses may differ from these.", "The gap of these bands, 0.67 eV, is well under HSE06's, 2.82, but HSE06 can overstate the gaps of such compounds, so either may be the nearer.", "The remaining notes are on the crystal's structure and ground state.", "The magnetic order is undecided, since the lowest states are too close to rank with confidence."], "on_the_method": {"known_error": "We have no test on magnets or on bands as narrow as its electrons' and holes', whose masses depend strongly on the functional, and whose real carriers often hop as small polarons."}}, "run_times": {"this_property": ["r²SCAN+rVV10 single point with band energies, 6 runs (18 atoms, 200 k-points, spin-polarised): from 15 s (bands at 1 k-point) to 1.7 min (bands at 320 k-points) on 16 vCPUs (AMD EPYC), summing to 5.2 min.", "BoltzTraP2, band interpolation and Boltzmann transport (18 atoms, 7 bands, 419 irreducible k-points): 7 s on 4 vCPUs (AMD EPYC).", "Together these used 83 vCPU-minutes."]}}